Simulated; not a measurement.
{"formula": "FeRh6Ga", "space_group": "C2/m", "property": "orbital make-up of the electronic states", "method": {"name": "r²SCAN, with Löwdin's projections of the states", "program": "our DFT code", "known_error": "In our tests on 61 crystals, our DFT code and VASP agreed within 0.05 eV on a centre and 1 point on a share nine times in ten, but another choice of orbitals often changes a share by 10 to 60% of itself, and typically moves a centre by 0.1 eV, or by 0.3 for an early metal's d and 0.7 for a metal's p."}, "notes": ["Our DFT code projects the states on free atoms' orbitals, made orthogonal by Löwdin's method, and our own script averages over energy, so counts and shares are approximate.", "A shell's centre is the mean energy of the middle 80% of its filled states, over all its element's atoms, and its marks are the means around their 10% and 90% points. Its count includes its share of the bonds, so a formally empty shell has one too.", "Energies are from the Fermi level, and states are counted down to −12 eV, or −17 for Ga 4s and Ga 4p. A shell may have gaps between its marks, so its centre is a mean and needn't be a level. Weight in a distant band can pull a mark far out, and the centre too.", "Densities of states are of both spins, and are converged to about 5%, except beside narrow peaks and in dips. Those at the Fermi level are averaged over about 0.1 eV, so beside a steep edge they take in its tail.", "The rest of the states lies in shells that aren't named, such as most elements' outer s, or in no orbital, as between the atoms. Most metals' empty p shells aren't projected on, so their neighbours' counts and shares take in part of that weight.", "The remaining notes are on the crystal's structure and ground state.", "r²SCAN puts the magnetic metals Cr, Fe and Co too low in energy beside many of their compounds, so one that has been made can seem unstable, most of all where that element is among its competing phases.", "r²SCAN can give a metal moments that are too large, or that the real one lacks, and can choose the wrong order."], "structure": {"cell": {"a": 8.401, "b": 3.814, "c": 7.63, "beta": 117.05}, "sites": [["Fe", "2a", 0, 0, 0], ["Rh", "4i", 0.2488, 0, 0.8756], ["Rh", "4i", 0.2506, 0, 0.3739], ["Rh", "4i", 0.4988, 0, 0.7547], ["Ga", "2c", 0, 0, 0.5]], "relaxed_in": "r²SCAN", "starting_structure": "a calculated one from the Alexandria database"}, "values": {"filled_shells": {"Fe 3d": {"electrons_per_atom": 6.4, "centre_eV": -3.72, "lower_mark_eV": -5.5, "upper_mark_eV": -1.1}, "Rh 4d": {"electrons_per_atom": 8.2, "centre_eV": -3.0, "lower_mark_eV": -5.3, "upper_mark_eV": -0.8}, "Ga 4s": {"electrons_per_atom": 1.2, "centre_eV": -7.54, "lower_mark_eV": -9.0, "upper_mark_eV": -2.2}, "Ga 4p": {"electrons_per_atom": 2.2, "centre_eV": -4.13, "lower_mark_eV": -6.2, "upper_mark_eV": -1.3}}, "states_at_the_fermi_level_per_eV_per_atom": 0.73, "mean_states_per_eV_per_atom_in_ranges_from_the_fermi_level": {"−1.5 to 0 eV": 1.17, "−0.3 to 0 eV": 0.58, "0 to 0.3 eV": 1.15, "0 to 1.5 eV": 0.91}, "shares_at_the_fermi_level_percent": {"Rh 4d": 79, "Fe 3d": 12, "Ga 4p": 3, "Ga 4s": 1, "the rest": 6}, "states_at_the_fermi_level_per_eV_per_atom_of_its_element": {"Fe 3d": 0.69, "Rh 4d": 0.76, "Ga 4s": 0.032, "Ga 4p": 0.15}}, "ground_state": {"method": "r²SCAN", "program": "our DFT code", "energy_above_hull_meV_per_atom": 55, "magnetic_order": "antiferromagnetic"}, "notes_on_the_results": {"notes": ["Within 1.5 eV of the Fermi level the density of states, per eV and atom and averaged over about 0.1 eV, is highest (1.71) at −1.20 eV. Within 1.5 eV of the Fermi level it is lowest (0.54) at −0.15 eV."]}, "run_times": {"this_property": ["Our DFT code, r²SCAN single point with density of states (16 atoms, 300 k-points, 1,805-point k-mesh for the density of states, spin-polarised): 2.5 min on 16 vCPUs (AMD EPYC)."]}}